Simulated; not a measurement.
{"formula": "ZrNiZn4", "space_group": "Pmma", "property": "orbital make-up of the electronic states", "method": {"name": "r²SCAN, with Löwdin's projections of the states", "program": "our DFT code", "known_error": "In our tests on 61 crystals, our DFT code and VASP agreed within 0.05 eV on a centre and 1 point on a share nine times in ten, but another choice of orbitals often changes a share by 10 to 60% of itself, and typically moves a centre by 0.1 eV, or by 0.3 for an early metal's d and 0.7 for a metal's p."}, "notes": ["Our DFT code projects the states on free atoms' orbitals, made orthogonal by Löwdin's method, and our own script averages over energy, so counts and shares are approximate.", "A shell's centre is the mean energy of the middle 80% of its filled states, over all its element's atoms, and its marks are the means around their 10% and 90% points. Its count includes its share of the bonds, so a formally empty shell has one too.", "In our tests against measurement (in arXiv:1505.05245 and arXiv:2007.11150), r²SCAN put the d states of Zn and Cd 1.6 to 3.2 eV too high.", "Energies are from the Fermi level, and states are counted down to −12 eV, or −17 for Zr 4d and Zn 3d. A shell may have gaps between its marks, so its centre is a mean and needn't be a level. Weight in a distant band can pull a mark far out, and the centre too.", "Densities of states are of both spins, and are converged to about 5%, except beside narrow peaks and in dips. Those at the Fermi level are averaged over about 0.1 eV, so beside a steep edge they take in its tail.", "The rest of the states lies in shells that aren't named, such as most elements' outer s, or in no orbital, as between the atoms. Most metals' empty p shells aren't projected on, so their neighbours' counts and shares take in part of that weight."], "structure": {"cell": {"a": 6.717, "b": 4.017, "c": 6.59}, "sites": [["Zr", "2e", 0.25, 0, 0.3799], ["Ni", "2e", 0.25, 0, 0.7612], ["Zn", "2a", 0, 0, 0], ["Zn", "2f", 0.25, 0.5, 0.0453], ["Zn", "4j", 0.0555, 0.5, 0.6837]], "relaxed_in": "r²SCAN", "starting_structure": "a calculated one from the Alexandria database"}, "values": {"filled_shells": {"Zr 4d": {"electrons_per_atom": 3.6, "centre_eV": -1.96, "lower_mark_eV": -5.6, "upper_mark_eV": -0.3}, "Ni 3d": {"electrons_per_atom": 9.0, "centre_eV": -2.09, "lower_mark_eV": -3.2, "upper_mark_eV": -1.1}, "Zn 3d": {"electrons_per_atom": 10.0, "centre_eV": -7.39, "lower_mark_eV": -8.0, "upper_mark_eV": -6.9}}, "states_at_the_fermi_level_per_eV_per_atom": 0.47, "mean_states_per_eV_per_atom_in_ranges_from_the_fermi_level": {"−1.5 to 0 eV": 0.55, "−0.3 to 0 eV": 0.55, "0 to 0.3 eV": 0.42, "0 to 1.5 eV": 0.35}, "shares_at_the_fermi_level_percent": {"Zr 4d": 43, "Ni 3d": 20, "Zn 3d": 2, "the rest": 36}, "states_at_the_fermi_level_per_eV_per_atom_of_its_element": {"Zr 4d": 1.19, "Ni 3d": 0.55, "Zn 3d": 0.011}}, "ground_state": {"method": "r²SCAN", "program": "our DFT code", "energy_above_hull_meV_per_atom": 25, "magnetic_order": "none"}, "notes_on_the_results": {"notes": ["Within 1.5 eV of the Fermi level the density of states, per eV and atom and averaged over about 0.1 eV, is highest (0.71) at −1.15 eV. Within 1.5 eV of the Fermi level it is lowest (0.22) at +0.75 eV."]}, "run_times": {"this_property": ["Our DFT code, r²SCAN single point with density of states (12 atoms, 324 k-points, 1,600-point k-mesh for the density of states): 35 s on 16 vCPUs (AMD EPYC)."]}}